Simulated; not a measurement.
{"property": "XPS core-level shifts at a defect", "host": "zinc-blende ZnS", "formula": "ZnS", "space_group": "F-43m", "defect": "Sc on a site of Zn", "symbol": "Sc_Zn(+1)", "charge": 1, "series": ["Core-level shifts of the host's atoms around a guest on a site of Zn in zinc-blende ZnS"], "method": "Every value is calculated by DFT, and not measured, in the plane-wave PAW program VASP 6.6.1. The cell has 216 sites, on a lattice from r²SCAN in our DFT code, with one mean-value k-point, a cutoff of 320 eV, a finer grid for the density than usual and the PAW files S_GW, Sc_sv and Zn. The start is the lowest state of this charge in an earlier search of many sites, shapes and spins, in r²SCAN and HSE06. Its relaxation is in the meta-GGA r²SCAN, as a closed shell. That state's bonds, charges and core levels are used to choose at most three atoms, within 5.5 Å of the defect. On that structure, r²SCAN, the screened hybrid HSE06 and the GGA PBEsol give each one's binding energy as the difference of two total energies (ΔSCF), without and with a whole core hole. Its electron leaves the cell, the valence electrons relax, and the atoms and the other core electrons are held. The hole has no spin, and there is no spin–orbit coupling. Such an energy holds a constant of the PAW file, so only its shift is given, from a reference in the same supercell. Our own code aligns each cell with the perfect one by its far atoms' core levels, and takes out the potential of a charged defect's images, as Kumagai and Oba's point charges (Phys. Rev. B 89, 195205) in the crystal's calculated static permittivity. Bader charges are from critic2, with the smooth valence density summed in the whole density's basins, so they can differ from all-electron ones. The warm-ups start from neutral atoms' density, which in a charged cell draws a harmless warning from VASP's mixer (BRMIX).", "definitions": "A positive shift is to a higher binding energy. It's that between two peaks of one sample, with one Fermi level, in the limit of few defects. A defect that moves the Fermi level also moves all the peaks together, which isn't counted. A charged defect's own potential is counted, with no screening by free carriers or by a nearby defect of the other sign. The initial-state part is from the Kohn–Sham core level in the ground state, and the screening part is the rest, which is negative where the electrons screen the hole better than at the reference. The final state is the one that an SCF with a closed shell reached, and there are no satellites, widths or intensities. Few atoms lie beside a dilute defect, so a shift doesn't show that its peak could be seen. A small v is a vacancy.", "lab_check": "This method missed its lab check, whose mark was a mean miss of 25%. On 36 shifts of a host's atom with one or two known bonds changed, r²SCAN's mean miss was 0.63 eV, or 56% of the measured shifts' mean size (59% in HSE06 and 52% in PBEsol). Of the 34 that were measured at 0.3 eV or more, it gave 33 the right sign and 1 almost no shift, but it gave the smaller shift of Si–H in silicon the wrong sign. All are lines of O, C, Si, Ge or As, so no metal's line was checked, and none was measured at a lone defect in a bulk crystal. They are of the same bond at a surface, at an interface or in a film, where its strain, screening and charge differ. Our shift was too large in 13 of the 14 where our defect was charged (mostly O–H), and too small in 15 of the 22 where it was neutral. On 6 shifts between two forms of a guest, mostly in heavily doped or implanted samples, r²SCAN's mean miss was 2.55 eV (89%), with every sign right. Most of that miss is from two shifts in SiO₂ between forms of opposite charge, which it made about 2.5 times too large.", "known_error": "In our tests in r²SCAN, a cell about twice as large moved 35 shifts at 16 charged defects by a mean 0.02 eV (1.5% of their mean size) and at most 0.08, and 12 shifts at 6 neutral ones by a mean 0.04 eV (6%) and at most 0.15, at a deep defect in silicon. A cutoff of 600 eV with harder PAW files for the light elements moved 20 shifts by a mean 0.01 eV (0.7%). Like atoms' core levels in the perfect cells differ by up to 0.04 eV, and mostly by under 0.01, so a shift of under 0.1 eV means little. Searching 47 defects again, with three times the random moves, found a state that was over 0.1 eV lower at 5 of their 154 stable charges (3%), all in oxides.", "notes": ["Sc's own line isn't given, as this defect is the reference for Sc's other forms in this crystal.", "In our tests on a few gas molecules, the frozen core of this PAW file for S made S 2p shifts about 6% larger than all-electron ΔSCF's in PySCF."], "lines": [{"line": "S 2p", "atom": "S5", "which": "the S whose bonds the defect changes most, or one of several such, which is on or near a site of its own, 2.4 Å from the nearest part of the defect", "neighbours_in_r²SCAN": "3 Zn at 2.38 Å and 1 Sc at 2.44 Å", "Bader_charge_in_r²SCAN_e": -1.05, "against": "the line of S in the perfect crystal", "shift_eV": {"r²SCAN": 0.48, "HSE06": 0.53, "PBEsol": 0.43}, "agreement_between_methods": "The three methods agree on the sign. They span 0.10 eV, or 21% of their mean size.", "parts_in_r²SCAN_eV": {"initial_state": 0.46, "screening": 0.02}, "alignment_and_images_included_in_r²SCAN_eV": 0.3, "reference_sites_in_r²SCAN": [{"neighbours": "4 Zn at 2.33 Å", "Bader_charge_e": -0.94}]}, {"line": "Zn 2p", "atom": "Zn15", "which": "of the Zn at and around the defect, the one with the largest initial-state shift, which is on or near a site of its own, 3.9 Å from the nearest part of the defect", "neighbours_in_r²SCAN": "4 S at 2.31 to 2.38 Å", "Bader_charge_in_r²SCAN_e": 0.94, "against": "the line of Zn in the perfect crystal", "shift_eV": {"r²SCAN": 0.43, "HSE06": 0.44, "PBEsol": 0.41}, "agreement_between_methods": "The three methods agree on the sign. They span 0.03 eV, or 7% of their mean size.", "parts_in_r²SCAN_eV": {"initial_state": 0.45, "screening": -0.02}, "alignment_and_images_included_in_r²SCAN_eV": 0.29, "reference_sites_in_r²SCAN": [{"neighbours": "4 S at 2.33 Å", "Bader_charge_e": 0.94}]}], "structure_in_r²SCAN": {"shape": "One Sc lies on a 4-fold site of Zn, with 4 S at 2.44 Å.", "largest_force_eV_per_Å": 0.02, "nearest_and_most_shifted_atoms": {"columns": "atom, x, y and z (Å from the defect's middle), Bader charge (e), and initial-state shift (eV; S 2p and Zn 2p) from its own site in the perfect crystal, or for one of the defect's own atoms from its reference", "rows": ["Sc1 0.000 0.000 0.000 +1.82 –", "S2 1.411 -1.411 -1.406 -1.05 +0.46", "S3 -1.409 -1.410 1.410 -1.05 +0.45", "S4 1.409 1.408 1.413 -1.05 +0.46", "S5 -1.410 1.409 -1.410 -1.05 +0.46", "Zn6 2.748 0.027 -2.745 +0.94 +0.45", "Zn7 -0.028 -2.748 -2.746 +0.94 +0.45", "Zn8 2.747 2.748 -0.024 +0.94 +0.45", "Zn9 -2.748 2.747 0.028 +0.94 +0.45", "Zn10 0.028 2.748 -2.748 +0.94 +0.45", "Zn11 -2.750 -0.028 -2.746 +0.94 +0.45", "Zn12 -2.749 -2.749 -0.026 +0.94 +0.45", "Zn13 -2.748 0.028 2.750 +0.94 +0.45", "Zn14 -0.027 2.748 2.751 +0.94 +0.45", "Zn15 2.749 -2.750 0.031 +0.94 +0.45", "Zn16 0.028 -2.749 2.751 +0.94 +0.45"]}, "primitive_cell_Å": ["2.6951 -2.6951 0.0000", "-2.6951 0.0000 -2.6951", "2.6951 2.6951 0.0000"], "supercell_matrix": [[-3, 0, 3], [-3, 0, -3], [-3, -6, -3]], "nearest_image_Å": 16.2}, "run_times": ["r²SCAN relaxation in VASP, with core levels and a triplet's single point (216 atoms): 3,270 s on 16 vCPUs (AMD EPYC).", "r²SCAN relaxation of the perfect cell in VASP, with core levels (216 atoms): 794 s on 16 vCPUs (Intel Xeon).", "r²SCAN single point in VASP, and its Bader charges in critic2, 2 runs (216 atoms): 1,223 to 1,267 s each on 16 vCPUs (Intel Xeon).", "r²SCAN single points without a core hole and with each, in VASP, from a semilocal warm-up, 3 runs (216 atoms): 1,336 to 2,177 s each on 16 vCPUs (AMD EPYC, Intel Xeon).", "HSE06 single point without a core hole, in VASP, from a semilocal warm-up, 2 runs (216 atoms): 3,442 to 5,762 s each on 16 vCPUs (AMD EPYC).", "HSE06 single point with a core hole, in VASP, from a semilocal warm-up, 4 runs (216 atoms): 3,780 to 4,566 s each on 16 vCPUs (AMD EPYC, Intel Xeon).", "PBEsol single points without a core hole and with each, in VASP, from a semilocal warm-up, 3 runs (216 atoms): 1,178 to 1,315 s each on 16 vCPUs (AMD EPYC, Intel Xeon).", "PBEsol single point without a core hole, in VASP, from a semilocal warm-up (216 atoms): 475 s on 16 vCPUs (AMD EPYC)."]}